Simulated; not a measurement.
{"formula": "Zr3Cu2", "space_group": "P4/mmm", "property": "optical response and colour of a metal", "method": {"name": "r²SCAN", "program": "dft", "known_error": "In our tests on 21 metals, its reflectance near 633 nm missed the measured one by 4 percentage points in the median, but by 19 to 28 in copper, TiN and AuAl₂, and in an earlier test by 38 in VN."}, "notes": ["The spectrum is that of independent particles, without local fields or spin–orbit coupling. The free electrons' damping isn't calculated, but taken as 0.1 eV. The transitions between bands are smeared by 0.1 eV, and their lifetimes, which would smooth peaks and dips, are left out.", "A reflectance is a flat surface's at normal incidence, and the colour is that of its mirror reflection in daylight. They and ε are means over polarisations. The film is free-standing and has that mean ε, and the sunlight is AM1.5G. The sphere is far smaller than the wavelength, and a value for a range is a mean over photon energy.", "r²SCAN puts the filled d bands of Cu too high, so any transitions from them begin too low, in a true metal by some tenths of an eV. These are the figures of the magnetic order that is given, and can change much with that order. The plasma energy and colour can be far off if the moments are false.", "The lowest plasmon is taken as the first energy at which ε₁ rises through zero with an ε₂ under 2, or under 5 if that zero is sharp. The strongest peak of energy loss can lie far higher. Over 8 eV ε₁ often grazes zero, so the plasmon can be many eV wide, and another zero could have counted. Its energy hasn't been tested against measurement.", "The remaining notes are on the crystal's structure and ground state.", "r²SCAN can give a metal moments that are too large, or that the real one lacks, and can choose the wrong order."], "caution": "The crystal's structure or ground state is in some doubt; see the notes after the results.", "values": {"unscreened_plasma_energy_of_free_electrons_eV": 3.68, "least_unscreened_plasma_energy_over_polarisations_eV": 2.75, "polarisation_of_plasmon_and_onset": "across c", "lowest_plasmon_eV": 15.15, "interband_onset_eV": null, "reflectance_percent": {"450 nm": 47, "550 nm": 53, "633 nm": 58, "650 nm": 58}, "permittivity_at_633_nm": {"ε1": -4.9, "ε2": 18}, "interband_ε2": {"0.5 eV": 87, "0.75 eV": 65, "1 eV": 38, "1.25 eV": 31, "1.5 eV": 25, "2 eV": 17, "3 eV": 11, "5 eV": 10}, "plasmonic_quality_−ε1/ε2_at_633_nm": 0.28, "colour_CIELAB": {"L*": 78, "a*": 1, "b*": 6, "C*": 6}, "sunlight_absorbed_by_an_opaque_piece_percent": 39, "daylight_through_a_10_nm_film_percent": 28, "width_of_hyperbolic_range_eV": 0.0, "absorption_of_a_small_sphere_in_water_um2_per_um3": {"400 to 700 nm": 19, "700 to 1350 nm": 5.1}, "mean_interband_ε2_from_800_to_2500_nm": 46}, "structure": {"cell": {"a": 3.253, "c": 17.517}, "sites": [["Zr", "1a", 0, 0, 0], ["Zr", "1d", 0.5, 0.5, 0.5], ["Zr", "2g", 0, 0, 0.1861], ["Zr", "2g", 0, 0, 0.375], ["Cu", "2h", 0.5, 0.5, 0.0916], ["Cu", "2h", 0.5, 0.5, 0.2817]], "relaxed_in": "r²SCAN", "starting_structure": "a calculated one from the Alexandria database"}, "ground_state": {"method": "r²SCAN", "program": "dft", "energy_above_hull_meV_per_atom": 49, "magnetic_order": "ferromagnetic", "kind_of_order_is_decided_in_this_method": false}, "notes_on_the_results": {"notes": ["The free electrons' plasma energy is 3.68 eV (4.1 across c and 2.7 along c). The plasmon is given for light polarised across c, where the crystal conducts best. That polarisation's ε₁ first rises through zero at 3.06 eV, but with an ε₂ of 11 that is too damped to count as a plasmon. The lowest zero that is sharp, or has little loss, is the plasmon at 15.15 eV.", "For light polarised across c, the ε₂ of the transitions between bands is already over 1 at 0.3 eV, the lowest energy that is looked at, so no onset is given. A clear window, in which it stays under 1 just above the plasmon, is looked for only where the plasmon lies under 5 eV.", "The absorption of a small sphere of it in water has no strong, clear peak between 0.5 and 5 eV, but rises to 49 μm² per μm³ by 5 eV. The sphere's plasmon needs ε₁ near −3.5 and a small ε₂.", "From 3.44 eV to 4.17 eV, ε₁ is negative for one polarisation and positive for another, and that is the widest of several such stretches. But to count as hyperbolic it has to be larger in size than ε₂ in both, and no such range is 0.05 eV wide. Within that stretch it comes nearest at 4.10 eV, where ε is −0.51 + 10i across c and 0.53 + 11i along c.", "The remaining notes are on the crystal's structure and ground state.", "The magnetic order is undecided, since the lowest states are too close to rank with confidence."]}, "run_times": {"this_property": ["r²SCAN single point with independent-particle optics (10 atoms, 484 k-points, 242-point k-mesh for the optics, 162 bands, k·p interpolation between the k-points, spin-polarised): 1.9 min on 16 vCPUs (Intel Xeon)."]}}